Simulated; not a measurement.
{"formula": "K2YbMgAs2", "space_group": "P-4m2", "property": "orbital make-up of the electronic states", "method": {"name": "r²SCAN+rVV10, with Löwdin's projections of the states", "program": "our DFT code", "known_error": "In our tests on 61 crystals, our DFT code and VASP agreed within 0.05 eV on a centre and 1 point on a share nine times in ten, but another choice of orbitals often changes a share by 10 to 60% of itself, and typically moves a centre by 0.1 eV, or by 0.3 for an early metal's d and 0.7 for a metal's p."}, "notes": ["Our DFT code projects the states on free atoms' orbitals, made orthogonal by Löwdin's method, and our own script averages over energy, so counts and shares are approximate.", "A shell's centre is the mean energy of the middle 80% of its filled states, over all its element's atoms, and its marks are the means around their 10% and 90% points. Its count includes its share of the bonds, so a formally empty shell has one too.", "Energies are from the valence-band top, and states are counted down to −12 eV, or −17 for K 3p, Yb 5d, As 4s and As 4p. A shell may have gaps between its marks, so its centre is a mean and needn't be a level. Weight in a distant band can pull a mark far out, and the centre too.", "The shares of the highest filled and the lowest empty state are means over any states that are degenerate with them. Those within 0.3 eV can differ, since a flatter band nearby can outweigh that state.", "The d shell of Yb is wide enough to take in part of the neighbours' states, so its weight in the filled states can be too high.", "These states are calculated without spin–orbit coupling, which would split Yb 4f, and could mix or swap the make-up of the band edges.", "The remaining notes are on the crystal's structure and ground state.", "r²SCAN binds trivalent Yb too weakly, by about 0.6 eV for each Yb atom beyond its usual error, and divalent YbCl₂ by 0.4, in our tests against measurement.", "r²SCAN puts ytterbium's filled 4f states too high, so the real gap may be much wider than r²SCAN's.", "The ground state's two gaps alone don't show whether spin–orbit coupling has inverted the bands.", "With spin–orbit coupling a gap in r²SCAN+rVV10 is usually too narrow, unless the bands are inverted, so it needn't be nearer the real one than the gap without."], "caution": "Some of these results are doubtful; see the notes after them.", "values": {"filled_shells": {"K 3p": {"electrons_per_atom": 6.0, "centre_eV": -15.98, "lower_mark_eV": -16.1, "upper_mark_eV": -15.9}, "Yb 5d": {"electrons_per_atom": 2.0, "centre_eV": null, "lower_mark_eV": null, "upper_mark_eV": -2.1}, "Yb 4f": {"electrons_per_atom": 13.8, "centre_eV": -0.07, "lower_mark_eV": -0.1, "upper_mark_eV": 0.0}, "As 4s": {"electrons_per_atom": 1.6, "centre_eV": -10.9, "lower_mark_eV": -11.2, "upper_mark_eV": -9.8}, "As 4p": {"electrons_per_atom": 4.4, "centre_eV": -2.75, "lower_mark_eV": -4.1, "upper_mark_eV": -2.1}}, "shares_within_0.3_eV_of_the_valence_band_top_percent": {"Yb 4f": 98, "As 4p": 1, "the rest": 1}, "shares_within_0.3_eV_of_the_conduction_band_bottom_percent": {"Yb 4f": 26, "As 4s": 14, "Yb 5d": 11, "As 4p": 4, "the rest": 44}, "shares_of_the_highest_filled_state_percent": {"Yb 4f": 97, "As 4p": 2, "Yb 5d": 1}, "shares_of_the_lowest_empty_state_percent": {"Yb 4f": 55, "As 4s": 14, "the rest": 30}}, "structure": {"cell": {"a": 4.742, "c": 7.752}, "sites": [["K", "2g", 0, 0.5, 0.3666], ["Yb", "1a", 0, 0, 0], ["Mg", "1b", 0.5, 0.5, 0], ["As", "2g", 0, 0.5, 0.8044]], "relaxed_in": "r²SCAN+rVV10", "starting_structure": "a calculated one from the Open Quantum Materials Database"}, "ground_state": {"method": "r²SCAN+rVV10", "program": "our DFT code", "energy_above_hull_meV_per_atom": 16, "magnetic_order": "none"}, "notes_on_the_results": {"notes": ["Part of Yb 5d lies far down, among the s bands, which pull its lower mark down to −10.9 eV, and can pull its centre too, which comes out at −4.31 eV, so neither is given as a value.", "The highest energy at which K 3p holds most of the states is −15.87 eV, and the next band begins 4.35 eV above that.", "The rest of the states lies in shells that aren't named, such as most elements' outer s, or in no orbital, as between the atoms. At the conduction-band bottom it is so large that the named shells are a poor description. Most metals' empty p shells aren't projected on, so their neighbours' counts and shares take in part of that weight."]}, "run_times": {"this_property": ["Our DFT code, r²SCAN+rVV10 single point with density of states (6 atoms, 144 k-points, 1,008-point k-mesh for the density of states): 11 s on 16 vCPUs (AMD EPYC)."]}}